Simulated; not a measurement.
{"formula": "Ag2AuGa", "space_group": "P4/mmm", "property": "relaxed structure and formation energy", "method": {"name": "r²SCAN", "program": "dft", "known_error": "On alloys and other crystals with few anions or none in our tests, it missed measured formation enthalpies by 0.05 eV per atom and volumes by 1.5% on average. Its competing phases and elements may have used any of our builds. Put on one zero, their energies agreed within 0.13 meV per atom in nine of ten, but about one magnetic run in fifty ended in another state."}, "notes": ["A learned potential took the relaxation's first steps, and DFT finished it. No distortion of lower symmetry was looked for, except any that an order of spins or orbitals brings, so the crystal may be unstable against one.", "The values with spin–orbit coupling rest on a further run, with no atom moved. All the others leave it out.", "The hull is built from a list of measured and predicted phases of these elements, in the same method. Most of those were relaxed by a learned potential and then loosely by DFT, which in a few left the potential's cell as it was.", "In our tests the cohesive energies of 22 transition metals missed by 0.4 eV per atom on average, and a compound carries its elements' errors in proportion.", "The states at the Fermi level are averaged over about 0.1 eV.", "The formation energy is relative to fcc Ag, fcc Au and α-Ga.", "Our list of phases has no other structure of this formula, so none was compared."], "structure": {"cell": {"a": 3.975, "c": 4.302}, "sites": [["Ag", "2e", 0, 0.5, 0.5], ["Au", "1a", 0, 0, 0], ["Ga", "1c", 0.5, 0.5, 0]], "relaxed_in": "r²SCAN", "before_relaxation": {"source": "a calculated one from the Alexandria database", "space_group": "P4/mmm", "cell": {"a": 4.075, "c": 4.23}, "sites": [["Ag", "2e", 0, 0.5, 0.5], ["Au", "1a", 0, 0, 0], ["Ga", "1c", 0.5, 0.5, 0]]}}, "values": {"formation_energy_eV_per_atom": -0.042, "energy_above_hull_meV_per_atom": 73, "cohesive_energy_eV_per_atom": 3.04, "band_gap_eV": 0.0, "states_at_fermi_level_per_eV_per_atom": 0.3, "unenhanced_sommerfeld_coefficient_mJ_per_K2_per_mol_of_atoms": 0.7, "density_g_per_cm3": 11.78, "volume_Å3_per_atom": 17.0, "magnetic_order": "none", "formation_energy_with_spin_orbit_eV_per_atom": -0.044, "band_gap_with_spin_orbit_eV": 0.0, "states_at_fermi_level_with_spin_orbit_per_eV_per_atom": 0.3, "dimensions_of_bonding": 3, "is_polar": false, "nearest_neighbours_Å": {"Ag–Ag": 2.81, "Au–Ga": 2.81}, "neighbours": {"Ag": "4 Ag at 2.81 Å, 4 Au at 2.93 Å and 4 Ga at 2.93 Å [cuboctahedron]", "Au": "4 Ga at 2.81 Å and 8 Ag at 2.93 Å [cuboctahedron]", "Ga": "4 Au at 2.81 Å and 8 Ag at 2.93 Å [cuboctahedron]"}, "shortest_distances_of_other_pairs_Å": {"Au–Au": 3.98, "Ga–Ga": 3.98}, "lowest_mixture_of_other_formulas": [{"formula": "Ag3Au", "space_group": "Pm-3m", "share_of_atoms": 0.4, "formation_energy_eV_per_atom": -0.059, "structure_is_from": "the Materials Project"}, {"formula": "AuGa2", "space_group": "Fm-3m", "share_of_atoms": 0.375, "formation_energy_eV_per_atom": -0.225, "structure_is_from": "the Materials Project"}, {"formula": "Ag8Au", "space_group": "I4/mmm", "share_of_atoms": 0.225, "formation_energy_eV_per_atom": -0.03, "structure_is_from": "Alexandria"}], "energy_above_that_mixture_meV_per_atom": 73}, "notes_on_the_results": {"notes": ["No lower state came from starting with parallel spins."]}, "run_times": {"relaxation_and_ground_state": ["The learned potential PET-MAD, first guess at the structure, which DFT may not use (4 atoms): 10 s on 4 vCPUs (AMD EPYC).", "r²SCAN single point, 4 runs (4 atoms): from 6 s (128 k-points, spin-polarised) to 18 s (490 k-points, spin-polarised, light settings) on 4 vCPUs (Intel Xeon), summing to 46 s.", "r²SCAN relaxation (4 atoms, 588 k-points, 4 steps): 17 s on 4 vCPUs (Intel Xeon).", "r²SCAN relaxation (4 atoms, 3,136 k-points, 5 steps): 10 s on 16 vCPUs (Intel Xeon).", "r²SCAN single point with band energies (4 atoms, 600 k-points, bands at 273 k-points): 14 s on 4 vCPUs (Intel Xeon).", "r²SCAN single point with density of states (4 atoms, 2,000 k-points): 27 s on 4 vCPUs (Intel Xeon).", "r²SCAN+SOC single point with density of states (4 atoms, 2,000 k-points): 22 s on 16 vCPUs (Intel Xeon).", "Together these used 16 vCPU-minutes."]}}